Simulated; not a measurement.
{"formula": "C5H3AgO3", "space_group": "P2_1/c", "property": "refractive index and optical absorption", "method": {"name": "r²SCAN+rVV10 by independent particles, moved to HSE06's gap, without excitons, local fields, phonons or spin–orbit coupling", "program": "dft", "known_error": "In our tests on 54 crystals with direct gaps over 1.2 eV, it missed the refractive index measured below the gap by 3% on average, while Abbe numbers were about a quarter too high, and absorption near the edge was often only half the measured."}, "notes": ["Local fields would lower the index and the absorption most for light polarised perpendicular to its layers. In our tests on four layered semiconductors, that index less the one within the layers was 0.2 to 0.6 too high, so a large birefringence may be half the real one, and a small one many times too small or of the wrong sign.", "The onsets share the error of HSE06's gap. In our tests on 80 compounds of Cu or Ag, HSE06 missed the measured gap by 0.35 eV on average, and was usually too narrow.", "Coordinates of k are in the reciprocal axes of the conventional cell.", "The remaining notes are on the crystal's structure and ground state.", "r²SCAN+rVV10 puts Cu's and Ag's filled d levels too high, so such a compound's gap is typically 0.6 to 1.1 eV too narrow, and can close."], "structure": {"cell": {"a": 5.621, "b": 16.903, "c": 6.39, "beta": 125.81}, "sites": [["Ag", "4e", 0.1967, 0.0023, 0.3606], ["H", "4e", -0.0132, 0.7176, 0.881], ["H", "4e", 0.1372, 0.1295, 0.0479], ["H", "4e", 0.4601, 0.2113, 0.503], ["C", "4e", 0.1877, 0.6918, 0.0413], ["C", "4e", 0.3671, 0.1447, 0.1577], ["C", "4e", 0.4436, 0.6251, 0.4028], ["C", "4e", 0.4734, 0.5782, 0.6094], ["C", "4e", 0.4659, 0.6877, 0.1067], ["O", "4e", 0.1701, 0.6543, 0.2186], ["O", "4e", 0.2395, 0.5631, 0.5877], ["O", "4e", 0.271, 0.0562, 0.7085]], "relaxed_in": "r²SCAN+rVV10", "starting_structure": "a measured one from the Crystallography Open Database"}, "values": {"refractive_index_at_long_wavelengths": 1.84, "electronic_permittivity": 3.37, "refractive_index_at_589_nm": 1.88, "refractive_index_at_589_nm_by_polarisation": {"along b": 1.74, "perpendicular to the ab plane": 1.94, "along a": 1.96}, "birefringence_at_long_wavelengths": 0.209, "birefringence_at_589_nm": 0.223, "abbe_number": 25, "onset_of_direct_absorption_at_1_per_μm_eV": 4.23, "onset_above_band_gap_eV": 0.3, "onset_of_direct_absorption_at_10_per_μm_eV": 4.78, "direct_absorption_at_589_nm_per_μm": 0, "efficiency_of_an_ideal_solar_cell_0.5_μm_thick_by_direct_absorption_percent": 0.0}, "ground_state": {"method": "r²SCAN+rVV10", "program": "dft", "energy_above_hull_meV_per_atom": 294, "magnetic_order": "none"}, "notes_on_the_results": {"notes": ["Every transition is moved up by 1.24 eV, which makes the least direct gap 4.21 eV, as in HSE06. The band gap in HSE06 is 3.93 eV, and without phonons nothing is absorbed between the two.", "The transition across r²SCAN+rVV10's least direct gap, at a point near k = (0.29, 0.05, −0.69), is weak: its Kane energy 2|p|²/m is 0.08 eV, as a mean over polarisations. That is summed over the 2 transitions within about 0.03 eV of the lowest. The first transition at that point whose mean Kane energy is 1 eV or more lies 0.97 eV higher.", "Some polarisation reaches 1 per μm at 4.21 eV, and at 4.45 eV all of them do, a spread of 0.24 eV. The first polarisation lies nearly perpendicular to the bc plane and the last along b, 90° apart.", "Up to 11 eV, the mean ε₂, smoothed by 0.1 eV, has peaks of 4.9 at 5.1 eV, 3.8 at 7.2 eV and 3.2 at 8.7 eV.", "The remaining notes are on the crystal's structure and ground state.", "Its volume ends 6% smaller than in the measured structure from which it began. The calculation leaves out thermal and zero-point expansion."]}, "run_times": {"this_property": ["HSE06 single point with band energies (48 atoms, 24 k-points, bands at 6 k-points): 54 s on 32 vCPUs (AMD EPYC).", "r²SCAN+rVV10 single point with independent-particle optics, 2 runs (48 atoms, 48 k-points): 25 s (1 k-point for the optics, 68 empty bands) and 9.4 min (118 empty bands, k·p interpolation between the k-points) on 16 vCPUs (AMD EPYC).", "Together these used 3.1 vCPU-hours."]}}